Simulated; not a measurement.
{"title": "Mo dissolved in TiSi", "series": ["Guests in TiSi, between the sites", "Guests in TiSi, on the Si site", "Guests in TiSi, on the Ti site", "Mo in silicides, between the sites", "Mo in silicides, on a metal's site", "Mo in silicides, on a non-metal's site"], "method": "Plane-wave PAW DFT in our DFT code, in a neutral periodic cell of the ideal crystal, of fixed size, at 0 K, with no zero-point energy or spin–orbit coupling. The learned potential PET-MAD-S 1.6 proposed starting structures, and gives none of the values. r²SCAN relaxed them with quicker settings: a 2×2×2 k-mesh, a smearing of 0.2 eV, coarser grids, larger cores for a host's late metals, and plane waves that fade out around 390 eV. r²SCAN's energies are single points at those structures, on a 6×6×5 mesh (interpolated from a coarser one) with that cutoff at 450 eV and a search for lower electronic and magnetic states, and are extrapolated from a smearing of 0.1 eV to none. PBEsol, RPBE and optB86b-vdW gave single points on the coarse mesh, with spin only where r²SCAN has moments and with those structures stretched to each one's own lattice, and take r²SCAN's correction for the mesh.", "definitions": "A solution energy is that of putting one guest atom in the crystal, and is positive where that costs energy. The guest comes from body-centred cubic Mo. A removed host atom goes to a reservoir at either of two limits. Each is where the host meets that pure element (hexagonal close-packed Ti; diamond-cubic Si) or, if that comes first, where the other element's vacancies cost nothing. Each method has its own limits, which are named as in r²SCAN. These are outer bounds, which ignore antisites, the host's other compounds and any that the guest would form. A relaxation volume is by how much the defect would swell the crystal at a fixed shape (which the bulk modulus also assumes), from the cell's pressure. The strain energy is roughly what that swelling would take off the solution energy, and hasn't been taken off. A route's highest saddle includes the making of any vacancy, and so is its activation energy in equilibrium, along its easiest direction. Routes and sites that aren't listed aren't compared, and may be lower.", "known_errors": "These solution energies haven't been checked against measurements. Interstitials' barriers in compounds haven't been checked against measurements. In compounds, activation energies were on average 51% off the measured ones, and 9 of 10 were too high. That misses our mark for the values. In tests, a final mesh 1.6 times as dense moved 9 solution energies by 0.03 eV on average (0.9% of their size, and 0.06 eV at most). Cells of twice the size moved 15 solution energies by 0.05 eV on average (1.4% of their size, and 0.19 eV at most). VASP in our DFT code's place moved 9 solution energies by 0.01 eV on average (0.3% of their size, and 0.03 eV at most).", "host": {"name": "TiSi", "structure": "FeB type", "space_group": "Pnma (62)", "r²SCAN lattice constants, Å": [6.507, 3.631, 4.99], "r²SCAN bulk modulus, GPa": 155, "supercell": "96 sites, at least 11.91 Å from their images", "formation energy, eV per atom": {"r²SCAN": -0.81, "PBEsol": -0.85, "RPBE": -0.74, "optB86b-vdW": -0.77}, "r²SCAN mean Bader charges, e": {"Ti": 1.26, "Si": -1.26}, "r²SCAN chemical potentials, in eV from the pure elements'": {"Ti-rich": {"Ti": 0.0, "Si": -1.61}, "Si-rich": {"Ti": -1.61, "Si": 0.0}}}, "sites": {"on the Ti site": {"solution energy, eV": {"against pure Ti": {"r²SCAN": 1.06, "PBEsol": 1.02, "RPBE": 0.99, "optB86b-vdW": 1.06}, "Ti-rich": {"r²SCAN": 1.06, "PBEsol": 1.02, "RPBE": 0.99, "optB86b-vdW": 1.06}, "Si-rich": {"r²SCAN": -0.55, "PBEsol": -0.69, "RPBE": -0.49, "optB86b-vdW": -0.49}}, "agreement": "r²SCAN, PBEsol, RPBE and optB86b-vdW put its value against pure Ti from 0.99 to 1.06 eV, a spread of 7% of r²SCAN's value.", "in r²SCAN": {"guest's nearest atoms' distances, Å": {"Si": [2.54, 2.56, 2.57, 2.57, 2.57, 2.71, 2.75], "Ti": [3.19, 3.19, 3.24, 3.24, 3.24, 3.24]}, "guest's Bader charge, e": 0.27, "guest's Bader volume, Å³": 16.7, "guest's moment, μB": 0.0, "relaxation volume, Å³": -2.3, "those distances in the perfect crystal, Å": {"Si": [2.56, 2.57, 2.57, 2.57, 2.57, 2.72, 2.76], "Ti": [3.19, 3.19, 3.23, 3.23, 3.23, 3.23]}, "guest's distance from the site, Å": 0.01, "largest move of a host atom, Å": 0.02, "strain energy of the fixed cell, eV": 0.0, "atoms around the guest (x y z from it, Å)": "Si -0.85 0.00 -2.39; Si 1.81 -1.81 0.08; Si 1.81 1.81 0.08; Si -1.43 -1.82 1.14; Si -1.43 1.82 1.14; Si -0.85 0.00 2.57; Si 2.38 0.00 -1.37; Ti -2.30 -1.81 -1.28; Ti -2.30 1.82 -1.28; Ti 0.97 -1.82 2.50; Ti 0.96 1.82 2.50; Ti 0.96 -1.83 -2.50; Ti 0.96 1.83 -2.50; Ti 3.23 0.00 1.22; Ti -3.24 0.00 1.20"}}, "on the Si site": {"solution energy, eV": {"against pure Si": {"r²SCAN": 2.96, "PBEsol": 3.03, "RPBE": 2.72, "optB86b-vdW": 2.83}, "Ti-rich": {"r²SCAN": 1.35, "PBEsol": 1.33, "RPBE": 1.25, "optB86b-vdW": 1.29}, "Si-rich": {"r²SCAN": 2.96, "PBEsol": 3.03, "RPBE": 2.72, "optB86b-vdW": 2.83}}, "agreement": "r²SCAN, PBEsol, RPBE and optB86b-vdW put its value against pure Si from 2.72 to 3.03 eV, a spread of 10% of r²SCAN's value.", "in r²SCAN": {"guest's nearest atoms' distances, Å": {"Ti": [2.49, 2.54, 2.54, 2.7, 2.7, 2.73, 3.09], "Si": [2.53, 2.53, 2.85]}, "guest's Bader charge, e": -0.85, "guest's Bader volume, Å³": 20.1, "guest's moment, μB": 0.0, "relaxation volume, Å³": 7.3, "those distances in the perfect crystal, Å": {"Si": [2.39, 2.39], "Ti": [2.56, 2.57, 2.57, 2.57, 2.57, 2.72, 2.76]}, "guest's distance from the site, Å": 0.38, "largest move of a host atom, Å": 0.24, "strain energy of the fixed cell, eV": 0.02, "atoms around the guest (x y z from it, Å)": "Ti 0.47 0.00 -2.45; Si -0.90 1.82 1.51; Si -0.90 -1.82 1.51; Ti 1.50 -2.04 0.22; Ti 1.50 2.04 0.22; Ti -1.75 1.78 -1.03; Ti -1.75 -1.78 -1.03; Ti 0.46 0.00 2.69; Si 2.70 0.00 -0.91; Ti -2.73 0.00 1.45"}}, "added, as an interstitial": {"solution energy, eV": {"r²SCAN": 5.47, "PBEsol": 5.3, "RPBE": 5.03, "optB86b-vdW": 5.22}, "agreement": "r²SCAN, PBEsol, RPBE and optB86b-vdW put it from 5.03 to 5.47 eV, a spread of 8% of r²SCAN's value.", "in r²SCAN": {"form": "The guest is on a site of Si, 0.6 Å from its centre. An atom of Si (2.3 Å from the guest) lies off the sites, 2.27 Å from an atom of Ti.", "guest's nearest atoms' distances, Å": {"Si": [2.35, 2.53, 2.53, 2.7], "Ti": [2.49, 2.49, 2.62, 2.69]}, "guest's Bader charge, e": -0.39, "guest's Bader volume, Å³": 17.7, "guest's moment, μB": 0.0, "relaxation volume, Å³": 25.5, "atoms around the guest (x y z from it, Å)": "Si 1.73 0.00 1.58; Ti -1.33 2.10 -0.11; Ti -1.33 -2.10 -0.11; Si 1.09 -1.83 -1.36; Si 1.09 1.83 -1.36; Ti -0.23 0.00 -2.61; Ti -0.44 0.00 2.66; Si -2.51 0.00 1.01; Ti 2.90 0.00 -1.27; Ti 2.07 -2.21 1.16; Ti 2.07 2.21 1.16", "strain energy of the fixed cell, eV": 0.22}}}, "compared": {"Ti-rich": {"lowest of these sites": {"r²SCAN": "Ti site", "PBEsol": "Ti site", "RPBE": "Ti site", "optB86b-vdW": "Ti site"}, "each route's highest saddle over the guest on its lowest site, eV": {"as an interstitial": {"r²SCAN": 5.18, "PBEsol": 5.05, "RPBE": 4.83, "optB86b-vdW": 4.89}, "by Ti vacancies": {"r²SCAN": 7.05, "PBEsol": 7.11, "RPBE": 6.45, "optB86b-vdW": 6.75}}, "lowest of these routes": {"r²SCAN": "as an interstitial", "PBEsol": "as an interstitial", "RPBE": "as an interstitial", "optB86b-vdW": "as an interstitial"}}, "Si-rich": {"lowest of these sites": {"r²SCAN": "Ti site", "PBEsol": "Ti site", "RPBE": "Ti site", "optB86b-vdW": "Ti site"}, "each route's highest saddle over the guest on its lowest site, eV": {"as an interstitial": {"r²SCAN": 6.79, "PBEsol": 6.76, "RPBE": 6.31, "optB86b-vdW": 6.44}, "by Ti vacancies": {"r²SCAN": 5.44, "PBEsol": 5.4, "RPBE": 4.97, "optB86b-vdW": 5.2}}, "lowest of these routes": {"r²SCAN": "by Ti vacancies", "PBEsol": "by Ti vacancies", "RPBE": "by Ti vacancies", "optB86b-vdW": "by Ti vacancies"}}}, "run_times": ["r²SCAN relaxation of the perfect supercell, in our DFT code (96 atoms): 67 s on 16 vCPUs (AMD EPYC).", "r²SCAN single points at the full cutoff, on the fine mesh with a search for lower electronic states, and on the coarse mesh, in our DFT code, 11 runs (96 to 97 atoms): 24 to 49 s each on one H100.", "single points in PBEsol, RPBE, optB86b-vdW, in our DFT code, 4 runs (96 to 97 atoms): 12 to 55 s each on one H100.", "relaxations of a reference crystal or molecule in each functional, in our DFT code, 8 runs (1 to 8 atoms): 5 to 63 s each on 8 vCPUs (AMD EPYC).", "a search for single sites' forms with the learned potential PET-MAD-S 1.6, which only proposes structures, 2 runs (96 atoms): 62 to 67 s each on 4 vCPUs (Intel Xeon).", "r²SCAN relaxations of one site, in our DFT code, 2 runs (96 atoms): 136 to 165 s each on 8 vCPUs (AMD EPYC 9755).", "a search for forms and paths with the learned potential PET-MAD-S 1.6, which only proposes structures (97 atoms): 1,064 s on 8 vCPUs (AMD EPYC).", "a stretch of the search for the lowest path, which is many r²SCAN relaxations and elastic bands, in our DFT code (97 atoms): 523 s on one H100."]}